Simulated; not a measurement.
{"series": "Ions by the loss of L from AuL (L neutral), in the gas", "what_changes": "the ligand L", "about": "These values are gathered from the members' own records, and the series may have further members that aren't given here. A pair of members is compared in the methods that have both. The methods disagree on it if two put it in opposite orders, each by more than any stated margin, and it's otherwise too close to tell if one is within that margin. Signs are counted likewise. A percentage is null where the mean size is within the margin. Agreement between methods doesn't show that they're right.", "quantities": [{"quantity": "the threshold at 0 K of dissociative ionisation, in eV", "methods_and_checks": ["A threshold is the least energy that an electron has to bring for the parts at rest, with no barrier or resonance calculated, and a negative one means that the step gives out energy. Single points in PySCF, in a triple-zeta basis with diffuse functions (quadruple zeta for CCSD(T)), on ωB97X-D3(BJ) structures, with a shared spin–orbit shift and, unless the value is vertical, zero-point energy. A member may never have been made. Each ion has the lowest form that any start reached. Other isomers weren't searched for, and may lie lower. The check that follows covers only the members that are marked as within it. On 16 measured thresholds of dissociative ionisation (of halomethanes, three hydrides and three carbonyls), ωB97M-V is off by a mean of 0.25 eV (2.1%), which passes the limit of 3% that was set beforehand, as do its trends."], "members": [{"member": "e⁻ + Au(C2H4) → Au⁺ + C2H4 + 2 e⁻ (L = C2H4, ethylene)", "ωB97M-V": 9.36, "PBE0-D3(BJ)": 9.84, "r²SCAN-D4": 10.41, "B2GP-PLYP-D3(BJ)": 9.79, "CCSD(T)": 9.67}, {"member": "e⁻ + Au(CO) → Au⁺ + CO + 2 e⁻ (L = CO, carbonyl)", "note": "ωB97M-V is 0.36 eV from CCSD(T) for this value, so the main value is unsure.", "ωB97M-V": 9.35, "PBE0-D3(BJ)": 10.04, "r²SCAN-D4": 10.69, "B2GP-PLYP-D3(BJ)": 9.87, "CCSD(T)": 9.7}, {"member": "e⁻ + Au(N2) → Au⁺ + N2 + 2 e⁻ (L = N2, dinitrogen)", "note": "Au(N2) has its N2 only loosely held, 3.3 Å from Au at the nearest, with no true bond.", "ωB97M-V": 8.93, "PBE0-D3(BJ)": 9.31, "r²SCAN-D4": 9.64, "B2GP-PLYP-D3(BJ)": 9.28, "CCSD(T)": 9.18}, {"member": "e⁻ + Au(CNMe) → Au⁺ + CNMe + 2 e⁻ (L = CNMe, methyl isocyanide)", "note": "ωB97M-V is 0.38 eV from CCSD(T) for this value, so the main value is unsure.", "ωB97M-V": 9.75, "PBE0-D3(BJ)": 10.33, "r²SCAN-D4": 10.95, "B2GP-PLYP-D3(BJ)": 10.26, "CCSD(T)": 10.13}, {"member": "e⁻ + Au(PF3) → Au⁺ + PF3 + 2 e⁻ (L = PF3, trifluorophosphine)", "note": "ωB97M-V is 0.39 eV from CCSD(T) for this value, so the main value is unsure.", "ωB97M-V": 9.53, "PBE0-D3(BJ)": 10.09, "r²SCAN-D4": 10.75, "B2GP-PLYP-D3(BJ)": 10.03, "CCSD(T)": 9.91}, {"member": "e⁻ + Au(PH3) → Au⁺ + PH3 + 2 e⁻ (L = PH3, phosphine)", "note": "ωB97M-V is 0.39 eV from CCSD(T) for this value, so the main value is unsure.", "ωB97M-V": 9.63, "PBE0-D3(BJ)": 10.2, "r²SCAN-D4": 10.78, "B2GP-PLYP-D3(BJ)": 10.15, "CCSD(T)": 10.02}, {"member": "e⁻ + Au(PMe3) → Au⁺ + PMe3 + 2 e⁻ (L = PMe3, trimethylphosphine)", "note": "ωB97M-V is 0.42 eV from CCSD(T) for this value, so the main value is unsure.", "ωB97M-V": 10.13, "PBE0-D3(BJ)": 10.73, "r²SCAN-D4": 11.33, "B2GP-PLYP-D3(BJ)": 10.71, "CCSD(T)": 10.55}, {"member": "e⁻ + Au(NH3) → Au⁺ + NH3 + 2 e⁻ (L = NH3, ammine)", "ωB97M-V": 9.37, "PBE0-D3(BJ)": 9.82, "r²SCAN-D4": 10.32, "B2GP-PLYP-D3(BJ)": 9.75, "CCSD(T)": 9.68}], "agreement": {"margin": 0.05, "all methods": {"on_each_member's_sign": {"agree": 8, "disagree": 0}, "on_each_pair's_order": {"agree": 23, "disagree": 0, "too_close_to_tell": 5}}, "PBE0-D3(BJ) against ωB97M-V": {"on_each_member's_sign": {"agree": 8, "disagree": 0}, "on_each_pair's_order": {"agree": 24, "disagree": 0, "too_close_to_tell": 4}, "mean_difference": 0.539, "mean_absolute_difference_as_percent_of_the_mean_size": 5.7, "mean_absolute_difference_in_changes_between_members_as_percent_of_their_mean_size": 28.4}, "r²SCAN-D4 against ωB97M-V": {"on_each_member's_sign": {"agree": 8, "disagree": 0}, "on_each_pair's_order": {"agree": 24, "disagree": 0, "too_close_to_tell": 4}, "mean_difference": 1.1, "mean_absolute_difference_as_percent_of_the_mean_size": 11.6, "mean_absolute_difference_in_changes_between_members_as_percent_of_their_mean_size": 55.1}, "B2GP-PLYP-D3(BJ) against ωB97M-V": {"on_each_member's_sign": {"agree": 8, "disagree": 0}, "on_each_pair's_order": {"agree": 25, "disagree": 0, "too_close_to_tell": 3}, "mean_difference": 0.474, "mean_absolute_difference_as_percent_of_the_mean_size": 5.0, "mean_absolute_difference_in_changes_between_members_as_percent_of_their_mean_size": 22.8}, "CCSD(T) against ωB97M-V": {"on_each_member's_sign": {"agree": 8, "disagree": 0}, "on_each_pair's_order": {"agree": 25, "disagree": 0, "too_close_to_tell": 3}, "mean_difference": 0.349, "mean_absolute_difference_as_percent_of_the_mean_size": 3.7, "mean_absolute_difference_in_changes_between_members_as_percent_of_their_mean_size": 16.1}}}, {"quantity": "the threshold at 0 K of dissociative attachment, with the electron on what remains, in eV", "methods_and_checks": ["A threshold is the least energy that an electron has to bring for the parts at rest, with no barrier or resonance calculated, and a negative one means that the step gives out energy. Single points in PySCF, in a triple-zeta basis with diffuse functions (quadruple zeta for CCSD(T)), on ωB97X-D3(BJ) structures, with a shared spin–orbit shift and, unless the value is vertical, zero-point energy. A member may never have been made. Each ion has the lowest form that any start reached. Other isomers weren't searched for, and may lie lower. Thresholds of attachment aren't checked against measurements."], "members": [{"member": "e⁻ + Au(C2H4) → Au⁻ + C2H4 (L = C2H4, ethylene)", "note": "ωB97M-V is 0.35 eV from CCSD(T) for this value, so the main value is unsure.", "ωB97M-V": -1.42, "PBE0-D3(BJ)": -1.49, "r²SCAN-D4": -1.46, "B2GP-PLYP-D3(BJ)": -1.59, "CCSD(T)": -1.77}, {"member": "e⁻ + Au(CO) → Au⁻ + CO (L = CO, carbonyl)", "ωB97M-V": -1.43, "PBE0-D3(BJ)": -1.3, "r²SCAN-D4": -1.17, "B2GP-PLYP-D3(BJ)": -1.51, "CCSD(T)": -1.74}, {"member": "e⁻ + Au(N2) → Au⁻ + N2 (L = N2, dinitrogen)", "note": "Au(N2) has its N2 only loosely held, 3.3 Å from Au at the nearest, with no true bond. ωB97M-V is 0.41 eV from CCSD(T) for this value, so the main value is unsure.", "ωB97M-V": -1.85, "PBE0-D3(BJ)": -2.02, "r²SCAN-D4": -2.22, "B2GP-PLYP-D3(BJ)": -2.1, "CCSD(T)": -2.26}, {"member": "e⁻ + Au(CNMe) → Au⁻ + CNMe (L = CNMe, methyl isocyanide)", "ωB97M-V": -1.03, "PBE0-D3(BJ)": -1.0, "r²SCAN-D4": -0.91, "B2GP-PLYP-D3(BJ)": -1.12, "CCSD(T)": -1.31}, {"member": "e⁻ + Au(PF3) → Au⁻ + PF3 (L = PF3, trifluorophosphine)", "ωB97M-V": -1.25, "PBE0-D3(BJ)": -1.24, "r²SCAN-D4": -1.11, "B2GP-PLYP-D3(BJ)": -1.35, "CCSD(T)": -1.53}, {"member": "e⁻ + Au(PH3) → Au⁻ + PH3 (L = PH3, phosphine)", "ωB97M-V": -1.15, "PBE0-D3(BJ)": -1.13, "r²SCAN-D4": -1.09, "B2GP-PLYP-D3(BJ)": -1.23, "CCSD(T)": -1.42}, {"member": "e⁻ + Au(PMe3) → Au⁻ + PMe3 (L = PMe3, trimethylphosphine)", "ωB97M-V": -0.65, "PBE0-D3(BJ)": -0.61, "r²SCAN-D4": -0.53, "B2GP-PLYP-D3(BJ)": -0.66, "CCSD(T)": -0.89}, {"member": "e⁻ + Au(NH3) → Au⁻ + NH3 (L = NH3, ammine)", "note": "ωB97M-V is 0.35 eV from CCSD(T) for this value, so the main value is unsure.", "ωB97M-V": -1.41, "PBE0-D3(BJ)": -1.52, "r²SCAN-D4": -1.54, "B2GP-PLYP-D3(BJ)": -1.62, "CCSD(T)": -1.76}], "agreement": {"margin": 0.05, "all methods": {"on_each_member's_sign": {"agree": 8, "disagree": 0}, "on_each_pair's_order": {"agree": 24, "disagree": 0, "too_close_to_tell": 4}}, "PBE0-D3(BJ) against ωB97M-V": {"on_each_member's_sign": {"agree": 8, "disagree": 0}, "on_each_pair's_order": {"agree": 25, "disagree": 0, "too_close_to_tell": 3}, "mean_difference": -0.015, "mean_absolute_difference_as_percent_of_the_mean_size": 5.7, "mean_absolute_difference_in_changes_between_members_as_percent_of_their_mean_size": 27.8}, "r²SCAN-D4 against ωB97M-V": {"on_each_member's_sign": {"agree": 8, "disagree": 0}, "on_each_pair's_order": {"agree": 24, "disagree": 0, "too_close_to_tell": 4}, "mean_difference": 0.02, "mean_absolute_difference_as_percent_of_the_mean_size": 12.2, "mean_absolute_difference_in_changes_between_members_as_percent_of_their_mean_size": 55.4}, "B2GP-PLYP-D3(BJ) against ωB97M-V": {"on_each_member's_sign": {"agree": 8, "disagree": 0}, "on_each_pair's_order": {"agree": 25, "disagree": 0, "too_close_to_tell": 3}, "mean_difference": -0.124, "mean_absolute_difference_as_percent_of_the_mean_size": 9.7, "mean_absolute_difference_in_changes_between_members_as_percent_of_their_mean_size": 23.0}, "CCSD(T) against ωB97M-V": {"on_each_member's_sign": {"agree": 8, "disagree": 0}, "on_each_pair's_order": {"agree": 25, "disagree": 0, "too_close_to_tell": 3}, "mean_difference": -0.311, "mean_absolute_difference_as_percent_of_the_mean_size": 24.4, "mean_absolute_difference_in_changes_between_members_as_percent_of_their_mean_size": 16.1}}}, {"quantity": "the threshold at 0 K of dissociative attachment, with the electron on what is lost, in eV", "methods_and_checks": ["A threshold is the least energy that an electron has to bring for the parts at rest, with no barrier or resonance calculated, and a negative one means that the step gives out energy. Single points in PySCF, in a triple-zeta basis with diffuse functions (quadruple zeta for CCSD(T)), on ωB97X-D3(BJ) structures, with a shared spin–orbit shift and, unless the value is vertical, zero-point energy. A member may never have been made. Each ion has the lowest form that any start reached. Other isomers weren't searched for, and may lie lower. Thresholds of attachment aren't checked against measurements."], "members": [{"member": "e⁻ + Au(CNMe) → Au + CNMe⁻ (as loosely held pieces) (L = CNMe, methyl isocyanide)", "note": "CNMe⁻ has 1 stretched or broken N–C bond (3.40 Å). Without the long bond, its pieces are CN (Hirshfeld charge -0.92) and CH3 (Hirshfeld charge -0.08). So this value isn't comparable with an intact ion's.", "ωB97M-V": 1.08, "PBE0-D3(BJ)": 1.37, "r²SCAN-D4": 1.45, "B2GP-PLYP-D3(BJ)": 1.19, "CCSD(T)": 1.13}, {"member": "e⁻ + Au(PF3) → Au + PF3⁻ (L = PF3, trifluorophosphine)", "ωB97M-V": 0.98, "PBE0-D3(BJ)": 1.02, "r²SCAN-D4": 1.32, "B2GP-PLYP-D3(BJ)": 1.13, "CCSD(T)": 1.2}], "agreement": {"margin": 0.05, "all methods": {"on_each_member's_sign": {"agree": 2, "disagree": 0}, "on_each_pair's_order": {"agree": 0, "disagree": 1}}, "PBE0-D3(BJ) against ωB97M-V": {"on_each_member's_sign": {"agree": 2, "disagree": 0}, "on_each_pair's_order": {"agree": 1, "disagree": 0}, "mean_difference": 0.165, "mean_absolute_difference_as_percent_of_the_mean_size": 16.0, "mean_absolute_difference_in_changes_between_members_as_percent_of_their_mean_size": 250.0}, "r²SCAN-D4 against ωB97M-V": {"on_each_member's_sign": {"agree": 2, "disagree": 0}, "on_each_pair's_order": {"agree": 1, "disagree": 0}, "mean_difference": 0.355, "mean_absolute_difference_as_percent_of_the_mean_size": 34.5, "mean_absolute_difference_in_changes_between_members_as_percent_of_their_mean_size": 30.0}, "B2GP-PLYP-D3(BJ) against ωB97M-V": {"on_each_member's_sign": {"agree": 2, "disagree": 0}, "on_each_pair's_order": {"agree": 1, "disagree": 0}, "mean_difference": 0.13, "mean_absolute_difference_as_percent_of_the_mean_size": 12.6, "mean_absolute_difference_in_changes_between_members_as_percent_of_their_mean_size": 40.0}, "CCSD(T) against ωB97M-V": {"on_each_member's_sign": {"agree": 2, "disagree": 0}, "on_each_pair's_order": {"agree": 0, "disagree": 1}, "mean_difference": 0.135, "mean_absolute_difference_as_percent_of_the_mean_size": 13.1, "mean_absolute_difference_in_changes_between_members_as_percent_of_their_mean_size": 170.0}}}]}